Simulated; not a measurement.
{"formula": "VMoMnFeAl", "space_group": "R3m", "property": "magnetic ground state among collinear orders", "method": {"name": "r²SCAN", "program": "dft", "known_error": "On metals of V to Ni other than oxides and halides in our tests, it told rightly whether a magnet has a net moment or is an antiferromagnet in 82 of 96, made strong magnets' net moments 14% too large on average, and gave moments to 13 of 22 that have no magnetic order. Its competing phases and elements may have used any of our builds. Put on one zero, their energies agreed within 0.13 meV per atom in nine of ten, but about one magnetic run in fifty ended in another state."}, "notes": ["The moments are spins alone, and a site's is that within a sphere whose radius is about 0.4 of its atom's shortest bond.", "r²SCAN puts the magnetic metals Cr, Fe and Co too low in energy beside many of their compounds, so one that has been made can seem unstable, most of all where that element is among its competing phases.", "Plain r²SCAN's moments in the antiferromagnetic metals that we tested were about right where the measured ones are large, but 1 to 2 μB too high where those are about 2 μB or less. Plain r²SCAN also gives moments, small or large, to many metals that have no magnetic order."], "caution": "Some of these results are doubtful; see the notes after them.", "structure": {"cell": {"a": 4.234, "c": 13.249}, "sites": [["V", "3a", 0, 0, 0], ["Mo", "3a", 0, 0, 0.4079], ["Mn", "3a", 0, 0, 0.6098], ["Fe", "3a", 0, 0, 0.8047], ["Al", "3a", 0, 0, 0.2022]], "relaxed_in": "r²SCAN", "starting_structure": "a calculated one from the Alexandria database"}, "values": {"magnetic_order": "antiferromagnetic", "kind_of_order_is_decided_in_this_method": true, "net_moment_μB_per_formula_unit": 0.0, "site_moments_μB": {"V": [1.31, -1.31], "Mo": [0.35, -0.35], "Mn": [3.25, -3.25], "Fe": [2.67, -2.67]}, "list_of_orders": [{"order": "the ground state's order (spins opposed in all of the Mn–V pairs at 2.56 Å, all of the Fe–Mn pairs at 2.58 Å and all of the Fe–V pairs at 2.59 Å)", "energy_meV_per_magnetic_atom": -130}, {"order": "spins opposed in all of the Mn–V pairs at 2.56 Å, none of the Fe–Mn pairs at 2.58 Å and none of the Fe–V pairs at 2.59 Å (0.7 μB on Fe)", "energy_meV_per_magnetic_atom": -30}, {"order": "Mn and Fe opposed to V (spins opposed in all of the Mn–V pairs at 2.56 Å, none of the Fe–Mn pairs at 2.58 Å and all of the Fe–V pairs at 2.59 Å) (2.1 μB on Fe)", "energy_meV_per_magnetic_atom": 0}, {"order": "Mn opposed to V and Fe (spins opposed in all of the Mn–V pairs at 2.56 Å, all of the Fe–Mn pairs at 2.58 Å and none of the Fe–V pairs at 2.59 Å)", "energy_meV_per_magnetic_atom": 34}]}, "ground_state": {"method": "r²SCAN", "program": "dft", "energy_above_hull_meV_per_atom": 110}, "notes_on_the_results": {"notes": ["By their coarse meshes of k-points, the list's energies can be several meV off.", "Spins are opposed in all of the Mn–V pairs at 2.56 Å and in all of the Fe–Mn pairs at 2.58 Å.", "This is the lowest state found from 29 collinear starts. The list's distances and energies, per V or Mn or Fe atom, are from rougher runs with fewer k-points, on one structure close to the final one. With the two compared states relaxed and with the full k-points, this state lies 89 meV per V or Mn or Fe atom below the state that parallel spins led to. Some spins of a parallel start turned over by themselves, so there is no relaxed parallel state to compare with."]}}